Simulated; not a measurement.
{"formula": "LaP", "space_group": "Fm-3m", "property": "doping limits", "method": {"name": "r²SCAN+rVV10 supercells of the charged native defects, at one k-point, corrected for their size, and set against HSE06's band edges", "program": "VASP 6.6.1, with our DFT code for the band edges and the permittivity, and pydefect 0.10.1 for the correction", "known_error": "Where two crystals' limits differed by 0.75 eV or more, the one with the lower value had reached the higher measured carrier density in 26 of 26 p-type pairs, mostly against three oxides, and 36 of 47 n-type ones, and in wide gaps the limits can be too hopeful by 0.7 eV or more."}, "notes": ["A limit is the Fermi level at which the first of these native defects costs nothing, and says nothing of whether a dopant dissolves or is shallow."], "caution": "The crystal's structure or ground state is in some doubt; see the notes after the results.", "structure": {"cell": {"a": 6.05}, "sites": [["La", "4a", 0, 0, 0], ["P", "4b", 0.5, 0.5, 0.5]], "relaxed_in": "r²SCAN+rVV10", "starting_structure": "a measured one from the Crystallography Open Database"}, "values": {"host_band_gap_eV": 0.13, "p_type_limit_above_valence_band_eV": -0.52, "n_type_limit_below_conduction_band_eV": -2.75, "growth_for_these_limits": "the best for each doping"}, "ground_state": {"method": "r²SCAN+rVV10", "program": "our DFT code", "energy_above_hull_meV_per_atom": 0, "magnetic_order": "none"}, "notes_on_the_results": {"notes": ["The limits are from vacancies of La and P; interstitial La and P; the antisites P on La and La on P. Net charges are in brackets, with any spin. With its electrons paired, each is taken at its usual charges, or, if it has none, at growing charges of both signs, up to one that is too great for it, and beyond 4 only as far as its ions' full charges lead. Unpaired electrons are tried where one of those states has a level for them. A listed state needn't be the defect's stable one anywhere in the gap, and at a high charge may include carriers that the host traps beside it. The supercell has 54 atoms, and its images lie 12.8 Å apart. There, at one mean-value k-point, away from Γ, VASP relaxed 45 defect structures with PBEsol, and then, with r²SCAN+rVV10, each defect's best at each charge that it held. A relaxation stops, often at its first step in the second functional, once it is predicted to gain under 4 meV more in the first or 8 meV in the second, and that gain is counted. One that runs out of steps may have up to 50 meV left. The size correction (after Kumagai and Oba) uses a static permittivity of 58. Across a direct gap of only 0.32 eV that permittivity may be too large, and so the correction too small. It may also be unconverged.", "Aligned by the mean electrostatic potential, HSE06's valence-band top lies 0.11 eV below r²SCAN+rVV10's, and its conduction-band bottom 0.03 eV below r²SCAN+rVV10's, whose gap is 0.05 eV with the supercell's settings. Since its bands meet or nearly do, r²SCAN+rVV10's edges needn't be the same states as HSE06's, so whatever rests on them is rough. The chemical potentials are bounded by the crystal's competing phases, calculated in our DFT code with r²SCAN+rVV10 at 0 K. Any lower form of its own formula is ignored.", "p-type limit: −0.52 eV, counted from the valence-band top into the gap, and so inside the band. Only with the Fermi level there would the P vacancy (3+) and interstitial P (3+) cost nothing. This is in the growth that favours p-type doping most, with chemical potentials, counted from the elements at 0 K, of −3.14 eV for La and −0.50 eV for P.", "In that growth, with the Fermi level at the valence-band top, the formation energies, in the order in which the donors would pin it, are 1.56 eV for the P vacancy (3+), 1.56 eV for interstitial P (3+), 1.78 eV for interstitial P (2+, spin 1/2), 5.96 eV for La on P (6+), 5.87 eV for La on P (5+, spin 1/2), 4.16 eV for interstitial La (3+), 6.22 eV for La on P (4+), 3.42 eV for P on La (2+), 1.80 eV for interstitial P (+) and 3.29 eV for P on La (+, spin 1/2). Where a defect costs more at a greater charge, by these energies it never takes that charge with the Fermi level in the gap. Around the P vacancy (3+), its 6 nearest La (at first 3.03 Å away) move about 0.15 Å outwards.", "n-type limit: −2.75 eV, counted from the conduction-band bottom into the gap, and so inside the band. Only with the Fermi level there would the La vacancy (3−) cost nothing. This is in the growth that favours n-type doping most, with chemical potentials, counted from the elements at 0 K, of −0.11 eV for La and −3.53 eV for P, in equilibrium with solid La₆P₅ from Alexandria. The limit depends on how stable solid La₆P₅ really is, for which only a predicted structure was used.", "In that growth, with the Fermi level at the conduction-band bottom, the formation energies, in the order in which the acceptors would pin it, are 8.24 eV for the La vacancy (3−), 8.11 eV for the La vacancy (2−, spin 1/2) and 5.80 eV for interstitial P (−). Where a defect costs more at a greater charge, by these energies it never takes that charge with the Fermi level in the gap. Around the La vacancy (3−), its 6 nearest P (at first 3.03 Å away) move about 0.15 Å outwards.", "P on La (4+), P on La (3+) and the La vacancy (−) are left out, since each doesn't hold that charge here, and takes electrons from the valence band or from distant atoms. The P vacancy (+), La on P (2+), the P vacancy (3−), the P vacancy (−), the P vacancy (2−), interstitial P (3−), interstitial P (2−), P on La (2−), P on La (−), La on P (2−) and La on P (−) are left out, since each doesn't hold that charge here, and gives electrons to the conduction band or to distant atoms. Whether a defect holds a charge was tested only in PBEsol or r²SCAN, so a state that is left out might be held with the Fermi level between r²SCAN's band edge and HSE06's. The p-type limit lies beyond r²SCAN's own band edge, so such a state could pin the Fermi level sooner. A hole or an electron in a wide orbital that is made of a band's own states is taken to move with that band's edge from r²SCAN to HSE06. The formation energies above include that change, which is 0.21 eV for P on La (2+), 0.11 eV for P on La (+, spin 1/2), 0.11 eV for the La vacancy (2−, spin 1/2) and −0.06 eV for interstitial P (−). Far inside a band, a charge state that wasn't calculated can form first. So may one that the defect doesn't hold at the band's edge. Such a limit can therefore be too hopeful, by up to about 1 eV.", "The remaining notes are on the crystal's structure and ground state.", "The ground state's bands, in r²SCAN+rVV10, touch or overlap only slightly, and that functional can close a real gap."]}, "run_times": {"this_property": ["Our DFT code, r²SCAN single point, 2 runs (2 atoms): 4 s (6×6×6 k-mesh) and 7 s (16×16×16 k-mesh) on 4 vCPUs (AMD EPYC).", "Our DFT code, r²SCAN single point with band energies, 4 runs (2 atoms): from 4 s (9×9×9 k-mesh, bands at 3 k-points) to 6 s (9×9×9 k-mesh, bands at 132 k-points) on 4 vCPUs (AMD EPYC), summing to 20 s.", "Our DFT code, HSE06 single point with band energies, 4 runs (2 atoms, 7×7×7 k-mesh): from 13 s (bands at 2 k-points) to 34 s (bands at 6 k-points) on 16 vCPUs (AMD EPYC), summing to 84 s.", "Our DFT code, r²SCAN DFPT Γ-point phonons, permittivity and Born charges with their ground state (2 atoms, 9×9×9 k-mesh, 14×14×14 k-mesh for the density and further k-points of its own for the field's response): 19 s on 4 vCPUs (AMD EPYC).", "pydefect, finite-size charge corrections, 58 runs: 2 to 3 s each on 4 vCPUs, summing to 2.0 min.", "Its runs, timed or not, include those on the perfect crystal, and any on an element, but not those behind its hull of competing phases."]}}